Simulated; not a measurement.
{"film": "amorphous In–Ga–Zn oxide (In:Ga:Zn = 1:3:2)", "defect": "two H in an oxygen vacancy", "series": "Pairs of H in oxygen vacancies in amorphous In–Ga–Zn oxide (In:Ga:Zn = 1:3:2), from site to site", "method": "Plane-wave PAW DFT in our DFT code, at the one k-point (¼, ¼, ¼) and at the film's own fixed lattice. r²SCAN found the structures, with the middle of a smooth cutoff at 330 eV in the searches and then at 540 eV. HSE06, DD-PBE0 and HISS are single points at those structures, at 510 eV. DD-PBE0 has 1/ε∞ = 0.294 of exact exchange, by the film's calculated ε∞, and HISS is a double range-separated hybrid. An even number of electrons was relaxed without spin, and then tested for a lower magnetic state in r²SCAN, but in the hybrids only at saddles with a narrow gap. \"HSE06, relaxed\" is no single point, but has each structure converged again in HSE06. At each charge DFT relaxed starting structures about the site, and for a full shell that stayed there a learned potential proposed more. The lowest form at the site was taken, which needn't be the lowest in the cell. Where hops were searched, it then settled, step by step, into any lower minimum that it reaches with its electrons kept, either over less than 0.2 eV or, if that minimum is no hop away, by a way no higher than its lowest hop. Values are for the settled form unless they say otherwise. At charge 0 only forms with both H on metals were searched, and others may lie lower. At +2, which was searched less widely, the pair is H₂, or one H on metal with a hydroxyl near it. A formation energy has the Fermi level at the conduction edge, counts O from ½O₂ and H from ½H₂ at rest, and has Kumagai and Oba's correction for a charge's images. A level (q/q′) is the Fermi level at which those charges tie. Levels are counted from the same method's conduction edge in the perfect cell, with its atoms at rest, so a negative one is in the gap and a positive one in the band. That edge is at Γ, from a 2×2×2 mesh. Electrons that spread over more than a quarter of the atoms are the band's, and give no value. Atoms' shares and charges, lengths and harmonic wavenumbers are r²SCAN's. A free energy adds the ideal gas and three modes for each atom that comes or goes, and no other change in the film's vibrations or edges. To see whether the glass itself had relaxed, each full shell's form was undone, with any missing O put back in the best of up to 25 holes. A form one hop away wasn't, and may include such a gain. It's the end of one of the lowest few hops, and others may end lower. In, Ga and Zn count as bonded to O within 2.65, 2.35 and 2.5 Å, and to H within 2.45, 2.2 and 2.25. A bond to O is broken or made if it passes that by 0.15 Å on both sides. Coordinates are in Å from the O, the vacant site, the H or the middle of two H.", "film's_making": "The film is modelled by 8 cubic, periodic and stoichiometric cells of 168 atoms, with no surface and no hydrogen of their own. A learned potential cooled each from a melt, at 10 K/ps from 1,900 to 700 K, at no pressure. r²SCAN relaxed the cells to zero pressure, though a cube keeps a shear stress of about 1 GPa, and aged them: it put a vacancy (neutral, and +2) or a proton at each O, or a hydride beside each metal atom, relaxed, undid that and relaxed again, and kept any form that was over 0.04 eV lower with no O–O or metal–metal bond. A wider search can still find lower ones. A sputtered or ALD film isn't made so, and its structure may differ.", "known_errors": "At 34 sites r²SCAN's search was repeated with twice the effort and another seed. Of their 60 forms, 49 kept their energy within 0.05 eV. Seven came out lower, by up to 0.4 eV (about 30% of r²SCAN's gap), and four higher, by up to 0.75. Forms in five compositions were relaxed again in cells eight times as large, in r²SCAN at the lower cutoff and with no new search. Some bare vacancies then gave their electrons to the band, and fell by 0.4 to 1.5 eV (30% of r²SCAN's gap or more), so the small cell can hold forms that a film wouldn't. They were all three neutral ones whose filled level lay within 0.3 eV of the conduction edge, three of 13 from there to 0.7, and seven of nine at +1 within 0.6, but none of 13 deeper forms. With electrons kept at the defect, 39 levels moved by 0.05 eV (root mean square; 4% of that gap), and 81 formation energies by 0.06, but 20 others, in which more than five atoms move over 0.5 Å, by 0.18 (15%). At the same structures, 16 r²SCAN levels differed in VASP by 0.04 eV, and 40 formation energies by 0.07 (root mean squares; 3 and 5% of the gap). From each method's conduction edge, 29 levels lay on average 0.57 eV higher in r²SCAN than in the RPA with G₀W₀'s edge, and 0.40 higher in HSE06 (19 and 14% of G₀W₀'s gap). DD-PBE0's and HISS's differed from the RPA's by 2 and 5% of it (root mean squares), though their gaps are 17% wider.", "lab_check": "We found no measured thermodynamic level or formation energy of this defect in an amorphous film, so those and their trends with composition are unchecked. HSE06's gap of amorphous InGaZnO₄ is 21% under measured ones, and DD-PBE0's and HISS's are 8 to 9% over.", "cell": {"atoms": "In12 Ga36 Zn24 O96", "side_Å": 12.77, "film's_density_g/cm³": 5.48}, "site": "cell 6, site 122 (Ga2Zn2), an O that was chosen at random, apart from its cell's others", "that_O_in_the_perfect_film": {"its_metals_(and_how_many_O_each_has)": "Ga at 1.84 Å (4 O), Zn at 1.98 Å (4 O), Ga at 2.01 Å (5 O), Zn at 2.16 Å (5 O)", "Bader_charge_e": -1.31, "electron's_potential_energy_over_the_mean_at_O_eV": -0.49, "atoms_within_3.5_Å_xyz": "O 0.00 0.00 0.00; Ga 1.60 0.85 0.32; Zn -1.59 0.19 1.17; Ga -0.02 -1.98 -0.32; Zn -0.96 0.77 -1.78; O -0.65 -1.29 -2.08; O 0.27 -2.29 1.65; O 2.79 -0.53 0.58; O 1.72 2.20 -0.98; O -2.95 -0.31 -0.04; O -1.26 1.77 2.19; O -1.89 2.38 -0.97; O 1.80 2.15 1.66; O 1.56 -2.97 -0.59; O -1.54 -3.06 -0.18; O -2.01 -1.12 2.55; Zn -2.71 -1.20 -1.78"}, "cell's_gap_eV": {"r²SCAN": 1.71, "HSE06": 2.84, "DD-PBE0": 3.98, "HISS": 3.83, "HSE06, relaxed": 2.96}, "calculated_static_permittivity_in_the_correction": 11.3, "charges": [{"charge": "+2", "starting_structures": "31, of which 1 went to another place or bonding", "hydrogen_is": "one H on metal and a hydroxyl", "hydrogen": [{"nearest_O_Å": 2.526, "its_metals": "Ga at 1.56 Å (3 O), Zn at 1.96 Å (4 O), Zn at 2.07 Å (5 O)", "other_H_Å": 2.669, "Bader_charge_e": -0.43}, {"nearest_O_Å": 1.0, "next_O_Å": 1.68, "between_those_O_Å": 2.64, "nearest_O's_metals": "Ga at 1.96 Å (3 O), Zn at 2.01 Å (5 O), Zn at 2.20 Å (4 O)", "other_H_Å": 2.669, "Bader_charge_e": 0.62}], "from_the_chosen_site_Å": 1.74, "film's_change": {"furthest_move": "Zn by 0.94 Å", "move_over_0.5_Å": "3 Zn and 4 O", "bonds_broken": "2 Ga–O and 3 Zn–O", "bonds_made": "4 Zn–O"}, "atoms_within_3.5_Å_xyz": "H -0.38 -0.81 -0.99; H 0.38 0.81 0.99; Ga 1.12 -0.52 -0.72; O 1.34 0.80 0.72; O -1.20 0.26 1.22; Zn -1.53 -1.45 0.46; O 1.52 0.84 -1.92; Ga -2.23 1.32 0.12; O -1.04 2.58 -0.44; O 2.16 -1.99 -0.40; Zn 1.71 2.42 -0.71; O -0.31 -3.11 0.65; Zn -1.74 -0.82 -2.55; O -2.57 0.92 -1.73; Zn -0.86 0.33 3.13; O -2.72 -1.86 -0.97; Zn 2.41 0.54 2.40", "H's_wavenumbers_cm⁻¹": [3065, 1951, 1183, 973, 836, 661], "formation_energy_eV": {"r²SCAN": 3.28, "HSE06": 3.55, "DD-PBE0": 4.51, "HISS": 4.42, "HSE06, relaxed": 3.67}, "of_which_the_images'_correction_in_r²SCAN_eV": 0.39, "to_add_for_a_free_energy_eV": {"note": "Those two gases can't be in equilibrium together. In H₂, water sets a far lower potential for O, which wasn't calculated."}}, {"charge": "+1", "starting_structures": "2, of which 1 gave electrons to the conduction band", "hydrogen_is": "one H on metal and a hydroxyl", "hydrogen": [{"nearest_O_Å": 0.99, "next_O_Å": 2.41, "between_those_O_Å": 2.69, "nearest_O's_metals": "Ga at 1.96 Å (5 O), In at 2.18 Å (6 O), Zn at 2.29 Å (5 O)", "other_H_Å": 2.543, "Bader_charge_e": 0.43}, {"nearest_O_Å": 2.636, "its_metals": "Ga at 1.60 Å (3 O), Zn at 1.85 Å (3 O)", "other_H_Å": 2.543, "Bader_charge_e": -0.44}], "trapped_electrons": {"of_the_highest_filled_level": "Ga with 3 O has 15% (and gains 0.36 e), Zn with 3 O has 9% (and gains 0.19 e)", "closest_of_those_metals": "Ga–Zn at 2.97 Å, against 3.07 in the perfect film"}, "from_the_chosen_site_Å": 0.94, "film's_change": {"furthest_move": "Zn by 0.72 Å", "move_over_0.5_Å": "1 Zn", "bonds_broken": "1 Ga–O and 1 Zn–O", "bonds_made": "1 Zn–O"}, "trapped_electrons'_Kohn–Sham_level_eV": {"r²SCAN": -0.19, "HSE06": -0.69, "DD-PBE0": -1.66, "HISS": -1.22, "HSE06, relaxed": -0.98}, "formation_energy_eV": {"r²SCAN": 5.2, "HSE06": 5.29, "DD-PBE0": 5.79, "HISS": 5.85, "HSE06, relaxed": 5.34}, "of_which_the_images'_correction_in_r²SCAN_eV": 0.12}, {"charge": "0", "starting_structures": "39", "hydrogen_is": "two H on metals", "hydrogen": [{"nearest_O_Å": 2.369, "its_metals": "Ga at 1.63 Å (4 O), Zn at 1.66 Å (3 O)", "other_H_Å": 2.03, "Bader_charge_e": -0.45}, {"nearest_O_Å": 2.503, "its_metals": "Ga at 1.57 Å (3 O), Zn at 1.93 Å (4 O)", "other_H_Å": 2.03, "Bader_charge_e": -0.43}], "from_the_chosen_site_Å": 0.2, "film's_change": {"furthest_move": "O by 0.56 Å", "move_over_0.5_Å": "1 O", "bonds_made": "1 In–O"}, "atoms_within_3.5_Å_xyz": "H -0.16 -0.86 0.52; H 0.16 0.86 -0.52; Ga 1.63 0.91 0.05; Zn -1.57 -0.19 1.08; Ga -0.10 -2.31 -0.20; Zn -1.09 0.71 -1.98; O -0.57 -1.30 -1.93; O -1.12 1.43 1.95; O 2.61 -0.64 0.42; O -2.99 -0.33 -0.14; O 1.87 2.08 1.50; O -1.98 2.26 -1.08; Ga -1.76 2.68 0.80; O 2.12 2.24 -1.24; O 0.20 -2.82 1.79; Zn 0.43 1.42 3.03; Zn -2.65 -1.44 -1.71", "H's_wavenumbers_cm⁻¹": [1854, 1761, 1173, 871, 764, 633], "formation_energy_eV": {"r²SCAN": 4.37, "HSE06": 4.28, "DD-PBE0": 4.29, "HISS": 4.44, "HSE06, relaxed": 4.26}, "to_add_for_a_free_energy_eV": {"for its H, against 0.05 bar of H₂": {"100 °C": 0.67, "250 °C": 0.91}, "note": "Those two gases can't be in equilibrium together. In H₂, water sets a far lower potential for O, which wasn't calculated."}}], "level_(+2/0)_from_the_conduction_edge_eV": {"r²SCAN": 0.55, "HSE06": 0.36, "DD-PBE0": -0.11, "HISS": 0.01, "HSE06, relaxed": 0.3}, "stable_charge_at_the_conduction_edge,_before_any_hop": {"r²SCAN": "+2", "HSE06": "+2", "DD-PBE0": "0", "HISS": "+2", "HSE06, relaxed": "+2"}, "those_methods_agree_on_it": false, "formation_energy_of_this_site's_vacancy_with_no_H,_before_any_settling_elsewhere,_by_charge_eV": {"+2": {"r²SCAN": 3.6, "HSE06": 3.8, "DD-PBE0": 4.77, "HISS": 4.71, "HSE06, relaxed": 3.92}, "0": {"r²SCAN": 3.86, "HSE06": 3.69, "DD-PBE0": 3.81, "HISS": 4.18, "HSE06, relaxed": 3.71}}, "energy_of_filling_it_from_H₂,_for_each_H,_with_electrons_at_the_conduction_edge_eV": {"from charge 0 to 0": {"r²SCAN": 0.25, "HSE06": 0.29, "DD-PBE0": 0.24, "HISS": 0.13, "HSE06, relaxed": 0.28}, "from charge +2 to 0": {"r²SCAN": 0.39, "HSE06": 0.24, "DD-PBE0": -0.24, "HISS": -0.14, "HSE06, relaxed": 0.17}}, "notes": ["At charge +1, in r²SCAN, the highest filled level lies over the conduction edge or within 0.6 eV of it, so in a larger cell the band may take its electrons."], "note_on_the_runs": "A run of rough relaxations has up to four, with the time of all and the steps of the longest.", "run_times": ["rough r²SCAN relaxations of a search, in our DFT code, 29 runs (168 to 169 atoms): 54 to 595 s each on 8 vCPUs (AMD EPYC, Intel Xeon).", "relaxations with a learned potential, and not DFT, 2 runs (169 atoms): 3 to 6 s each on one shared H100.", "r²SCAN relaxation and single point, in our DFT code, 4 runs (168 to 169 atoms): 170 to 489 s each on 8 vCPUs (AMD EPYC).", "single points in HSE06, DD-PBE0, HISS, with the search for lower states, in our DFT code, 4 runs (168 to 169 atoms): 40 to 174 s each on one H200.", "HSE06 relaxation and single point, in our DFT code, 4 runs (168 to 169 atoms): 21 to 55 s each on one H200.", "r²SCAN force constants by finite differences, in our DFT code, 3 runs (168 to 169 atoms): 238 to 474 s each on 8 vCPUs (AMD EPYC).", "the molecule O₂ in each method, in our DFT code (2 atoms): 68 s on one H200.", "the molecule H₂ in each method, in our DFT code (2 atoms): 68 s on one H200.", "single points in r²SCAN, HSE06, DD-PBE0, HISS, with the search for lower states, in our DFT code (168 atoms): 119 s on one H200.", "single points in HSE06, with the search for lower states, in our DFT code (168 atoms): 43 s on one H200."]}